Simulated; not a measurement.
{"formula": "CsK2CdBr5", "space_group": "I4/mcm", "property": "effective masses", "method": {"name": "r²SCAN+rVV10 without spin–orbit coupling or phonons, as the bare bands' conductivity masses, averaged over each edge's carriers at 300 K", "program": "The DFT code and BoltzTraP2 26.3.1", "known_error": "We have no test on bands as narrow as its holes', whose masses depend strongly on the functional, and whose real carriers often hop as small polarons, while in our tests the electrons' masses of 12 semiconductors were 8% off HSE06's."}, "notes": ["A carrier's mass is the harmonic mean over directions.", "The distance to the next band is the least at one k-point, among the states within 0.1 eV of the edge.", "A density-of-states mass gives the effective density of states at 300 K, and can lie under the conductivity mass where a band isn't parabolic.", "Coordinates of k are in the reciprocal axes of the conventional cell.", "The remaining notes are on the crystal's structure and ground state.", "The gap of a halide in r²SCAN+rVV10 is typically 25 to 35% too narrow, by our tests."], "structure": {"cell": {"a": 8.937, "c": 15.373}, "sites": [["Cs", "4a", 0, 0, 0.25], ["K", "8h", 0.1554, 0.6554, 0], ["Cd", "4b", 0, 0.5, 0.25], ["Br", "4c", 0, 0, 0], ["Br", "16l", 0.1552, 0.6552, 0.3596]], "relaxed_in": "r²SCAN+rVV10", "starting_structure": "a calculated one from the Alexandria database"}, "values": {"electron_mass_mₑ": 0.49, "electron_masses_by_direction_mₑ": {"in the ab plane": 0.53, "along c": 0.44}, "electron_density_of_states_mass_mₑ": 0.48, "effective_density_of_conduction_states_at_300_K_per_cm3": 8.2e+18, "conduction_bottom_at": "Γ", "distance_to_the_next_conduction_band_eV": 0.97, "hole_mass_mₑ": 3.7, "hole_masses_by_direction_mₑ": {"in the ab plane": 4.7, "along c": 2.6}, "hole_density_of_states_mass_mₑ": 3.0, "effective_density_of_valence_states_at_300_K_per_cm3": 1.3e+20, "valence_top_at": "zone-boundary point k = (0, 0, 1)", "distance_to_the_next_valence_band_eV": 0.07}, "ground_state": {"method": "r²SCAN+rVV10", "program": "dft", "energy_above_hull_meV_per_atom": 24, "magnetic_order": "none"}, "run_times": {"this_property": ["r²SCAN+rVV10 single point with band energies, 5 runs (18 atoms, 16 k-points): from 12 s (bands at 18 k-points) to 59 s (bands at 320 k-points) on 16 vCPUs (Intel Xeon), summing to 2.8 min.", "BoltzTraP2, band interpolation and Boltzmann transport (18 atoms, 7 bands, 158 irreducible k-points): 4 s on 4 vCPUs (Intel Xeon).", "Together these used 44 vCPU-minutes."]}}